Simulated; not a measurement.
{"formula": "Cs2Li2CeO4", "space_group": "C2/m", "property": "Bader charges", "method": {"name": "r²SCAN, with Bader's analysis of the density", "program": "our DFT code", "known_error": "In our tests on over 100 crystals, our DFT code's and VASP's mean charges of an element differed by 0.01 e in the median, and by about 0.3 e at most, in perchlorates, where our DFT code's match a calculation with all the electrons."}, "notes": ["Sites are numbered by element in the order of the structure's list, and are given only where an element's atoms differ by 0.05 e or more.", "A Bader charge is not an oxidation state: in a salt it's usually smaller, and in an alloy it also counts how the atoms share the space.", "Our own script averages the atoms' charges, and gives any maximum of the density on a bond between two like atoms of a non-metal or metalloid to those atoms.", "The remaining notes are on the crystal's structure and ground state.", "The gap in r²SCAN is typically 20 to 30% too narrow, by our tests."], "values": {"mean_charges_e": {"Cs": 0.79, "Li": 0.88, "Ce": 2.26, "O": -1.4}, "charges_of_unlike_sites_e": {"O1": -1.45, "O2": -1.35}, "mean_basin_volumes_Å3": {"Cs": 30.4, "Li": 3.0, "Ce": 16.1, "O": 16.9}}, "structure": {"cell": {"a": 12.782, "b": 3.612, "c": 6.92, "beta": 109.87}, "sites": [["Cs", "4i", 0.1454, 0, 0.5805], ["Li", "4i", 0.3188, 0, 0.0176], ["Ce", "2a", 0, 0, 0], ["O", "4i", 0.1861, 0, 0.1081], ["O", "4i", 0.4799, 0, 0.1949]], "relaxed_in": "r²SCAN", "starting_structure": "a calculated one from the Alexandria database"}, "ground_state": {"method": "r²SCAN", "program": "our DFT code", "energy_above_hull_meV_per_atom": 0, "magnetic_order": "none"}, "run_times": {"this_property": ["Our DFT code, r²SCAN single point with Bader charges (9 atoms, 288 k-points): 61 s on 4 vCPUs (Intel Xeon)."]}}